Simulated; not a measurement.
{"formula": "Hf3Ru4Ga", "space_group": "Pmmm", "property": "plasma frequency and Fermi velocity", "method": {"name": "r²SCAN", "program": "The DFT code and BoltzTraP2 26.3.1", "known_error": "In our tests on 28 metals, its plasma frequencies missed the measured ones by 13% in the median and were mostly too high, most of all in the magnets Fe and FeSn, at 1.7 and 2.6 times the measured."}, "notes": ["BoltzTraP2 interpolated the bands from 276 irreducible k-points. The sums over the Fermi surface are at 300 K, without spin–orbit coupling. The plasma frequency is Drude's, unscreened. All electrons are taken to have one mean free path λ, which isn't calculated. Correlations that make electrons heavier are left out."], "structure": {"cell": {"a": 3.216, "b": 4.455, "c": 8.935}, "sites": [["Hf", "1a", 0, 0, 0], ["Hf", "2r", 0, 0.5, 0.2617], ["Ru", "1f", 0.5, 0.5, 0], ["Ru", "1h", 0.5, 0.5, 0.5], ["Ru", "2s", 0.5, 0, 0.2551], ["Ga", "1c", 0, 0, 0.5]], "relaxed_in": "r²SCAN", "starting_structure": "a calculated one from the Alexandria database"}, "values": {"plasma_frequency_eV": 4.22, "rms_fermi_velocity_1e5_m_per_s": 6.12, "resistivity_times_mean_free_path_1e-16_ohm_m2": 17.8, "lowest_plasma_frequency_eV": 3.52, "highest_plasma_frequency_eV": 5.02, "resistivity_times_mean_free_path_along_best_axis_1e-16_ohm_m2": 13.5, "resistivity_times_mean_free_path_along_worst_axis_1e-16_ohm_m2": 23.7}, "ground_state": {"method": "r²SCAN", "program": "dft", "energy_above_hull_meV_per_atom": 11, "magnetic_order": "none"}, "notes_on_the_results": {"notes": ["The plasma frequency is 5.02 eV along a, 3.97 along b and 3.52 along c, with a root mean square of 4.22. On their own k-mesh, these sums have 0.29 states per eV and atom at the Fermi level.", "The resistivity times λ is 13.5 × 10⁻¹⁶ Ω m² along a, 19.0 along b and 23.7 along c, with a harmonic mean of 17.8.", "The remaining notes are on the crystal's structure and ground state.", "The crystal lies 11 meV per atom above another structure of this formula, one built by analogy with a form of Hf₃Ru₄In, in space group R-3m."]}, "run_times": {"this_property": ["r²SCAN single point with band energies (8 atoms, 378 k-points, bands at 115 k-points): 28 s on 4 vCPUs (Intel Xeon).", "r²SCAN single point with band energies, 2 runs (8 atoms, 378 k-points): 9 s (bands at 276 k-points) and 15 s (bands at 320 k-points) on 16 vCPUs (AMD EPYC).", "BoltzTraP2, band interpolation and Boltzmann transport, 2 runs (8 atoms, 6 bands): 6 s (115 irreducible k-points) and 6 s (276 irreducible k-points) on 4 vCPUs (Intel Xeon).", "Together these used 9.1 vCPU-minutes."]}}